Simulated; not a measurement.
{"formula": "ZrCu7Al5", "space_group": "Imm2", "property": "relaxed structure and formation energy", "method": {"name": "r²SCAN", "program": "dft", "known_error": "On alloys and other crystals with few anions or none in our tests, it missed measured formation enthalpies by 0.05 eV per atom and volumes by 1.5% on average. Its competing phases and elements may have used any of our builds. Put on one zero, their energies agreed within 0.13 meV per atom in nine of ten, but about one magnetic run in fifty ended in another state."}, "notes": ["A learned potential took the relaxation's first steps, and DFT finished it. No distortion of lower symmetry was looked for, except any that an order of spins or orbitals brings, so the crystal may be unstable against one.", "The hull is built from a list of measured and predicted phases of these elements, in the same method. Most of those were relaxed by a learned potential and then loosely by DFT, which in a few left the potential's cell as it was.", "In our tests the cohesive energies of 22 transition metals missed by 0.4 eV per atom on average, and a compound carries its elements' errors in proportion.", "The states at the Fermi level are averaged over about 0.1 eV.", "A label such as Cu1 counts that element's sites, in the structure's order.", "The formation energy is relative to ω-Zr (lower in r²SCAN than its usual form), fcc Cu and fcc Al.", "Our list of phases has no other structure of this formula, so none was compared.", "The relaxed crystal is itself among the listed phases, one from the Materials Project."], "structure": {"cell": {"a": 4.891, "b": 8.462, "c": 8.51}, "sites": [["Zr", "2a", 0, 0, 0], ["Cu", "2b", 0, 0.5, 0.2908], ["Cu", "4d", 0, 0.2762, 0.5024], ["Cu", "8e", 0.2495, 0.2519, 0.7552], ["Al", "2a", 0, 0, 0.3507], ["Al", "2a", 0, 0, 0.6611], ["Al", "2b", 0, 0.5, 0.6994], ["Al", "4d", 0, 0.3434, 0.0088]], "relaxed_in": "r²SCAN", "before_relaxation": {"source": "a calculated one from the Materials Project", "space_group": "Imm2", "cell": {"a": 4.87, "b": 8.462, "c": 8.518}, "sites": [["Zr", "2a", 0, 0, 0], ["Cu", "2b", 0, 0.5, 0.2924], ["Cu", "4d", 0, 0.2764, 0.5025], ["Cu", "8e", 0.2494, 0.2519, 0.756], ["Al", "2a", 0, 0, 0.352], ["Al", "2a", 0, 0, 0.6612], ["Al", "2b", 0, 0.5, 0.6996], ["Al", "4d", 0, 0.3435, 0.0096]]}}, "values": {"formation_energy_eV_per_atom": -0.328, "energy_above_hull_meV_per_atom": 9, "cohesive_energy_eV_per_atom": 4.24, "band_gap_eV": 0.0, "states_at_fermi_level_per_eV_per_atom": 0.26, "unenhanced_sommerfeld_coefficient_mJ_per_K2_per_mol_of_atoms": 0.61, "density_g_per_cm3": 6.33, "volume_Å3_per_atom": 13.55, "magnetic_order": "none", "dimensions_of_bonding": 3, "is_polar": true, "nearest_neighbours_Å": {"Cu–Cu": 2.44, "Cu–Al": 2.47, "Zr–Al": 2.88}, "neighbours": {"Zr": "6 Al (1 at 2.88, 2 at 2.91 and 3 at 2.98 Å) and 14 Cu at 3.02 to 3.26 Å", "Cu1": "6 Cu (4 at 2.48 and 2 at 2.61 Å), 4 Al (2 at 2.68 and 2 at 2.74 Å) and 2 Zr at 3.02 Å", "Cu2": "5 Cu (2 at 2.45, 2 at 2.48 and 1 at 2.61 Å), 5 Al at 2.53 to 2.70 Å and 2 Zr at 3.09 Å [distorted icosahedron]", "Cu3": "5 Cu (1 at 2.44, 2 at 2.45 and 2 at 2.48 Å), 5 Al at 2.47 to 2.60 Å and 2 Zr at 3.22 and 3.26 Å [icosahedron]", "Al1": "6 Cu (4 at 2.56 and 2 at 2.67 Å), 7 Al (1 at 2.64, 2 at 2.76 and 4 at 3.09 Å) and 1 Zr at 2.98 Å", "Al2": "8 Cu (4 at 2.58, 2 at 2.68 and 2 at 2.70 Å), 5 Al (1 at 2.64 and 4 at 3.07 Å) and 1 Zr at 2.88 Å", "Al3": "6 Cu (4 at 2.47 and 2 at 2.53 Å), 4 Al (2 at 2.76 and 2 at 2.95 Å) and 2 Zr at 2.98 Å [distorted icosahedron]", "Al4": "7 Cu at 2.56 to 2.74 Å, 6 Al at 2.65 to 3.09 Å and 1 Zr at 2.91 Å"}, "lowest_mixture_of_other_formulas": [{"formula": "ZrCu6Al6", "space_group": "Immm", "share_of_atoms": 0.569, "formation_energy_eV_per_atom": -0.373, "structure_is_from": "Alexandria"}, {"formula": "Cu9Al4", "space_group": "P-43m", "share_of_atoms": 0.271, "formation_energy_eV_per_atom": -0.23, "structure_is_from": "the Materials Project"}, {"formula": "Zr6Cu16Al7", "space_group": "Fm-3m", "share_of_atoms": 0.16, "formation_energy_eV_per_atom": -0.39, "structure_is_from": "the Materials Project"}], "energy_above_that_mixture_meV_per_atom": 9}, "notes_on_the_results": {"notes": ["No lower state came from starting with parallel or opposed spins."]}, "run_times": {"relaxation_and_ground_state": ["The learned potential PET-MAD, first guess at the structure, which DFT may not use (13 atoms): 13 s on 4 vCPUs (AMD EPYC).", "r²SCAN single point, 9 runs: from 16 s (13 atoms, 180 k-points, light settings) to 2.8 min (26 atoms, 128 k-points, spin-polarised, light settings) on 4 vCPUs, summing to 8.8 min.", "r²SCAN single point (13 atoms, 500 k-points): 18 s on 16 vCPUs (Intel Xeon).", "r²SCAN relaxation, 2 runs (13 atoms): 18 s (256 k-points, 5 steps) and 18 s (500 k-points, 4 steps) on 16 vCPUs (Intel Xeon).", "r²SCAN single point with band energies (13 atoms, 256 k-points, bands at 228 k-points): 72 s on 4 vCPUs (Intel Xeon 6975P-C).", "Together these used 55 vCPU-minutes."]}}